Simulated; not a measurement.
{"formula": "TbVO4", "space_group": "I4_1/amd", "property": "relaxed structure and ground state", "method": {"name": "PBEsol", "program": "our DFT code", "in_general": "The crystal is relaxed with density functional theory in our DFT code, a plane-wave PAW code, using PBEsol, a GGA functional, with spin. DFT starts from a learned potential's guess (PET-MAD or PET-OMat) where that lies near the starting structure, and from the starting structure too where the guess goes far. A few collinear magnetic orders are tried wherever a moment survives, and the relaxation keeps the starting symmetry unless such an order lowers it. All this is at 0 K, for perfectly ordered crystals, without zero-point energy, spin–orbit coupling, a Hubbard U or long-range dispersion forces.", "caveats": ["Holding 4f in the core can leave false steps in formation energy against La and Lu, which keep it in the valence. We haven't measured them in PBEsol. A frozen 4f shell overstates the lanthanides' contraction. In our r²SCAN tests against measured cells, insulators' volumes were typically 2% too large with Pr or Nd and 1 to 2% too small with Dy to Tm, against 0.5% too large with Y, La or Lu.", "Tb's filled 4f level can really lie above the anions' bands, and narrow the gap greatly. Tb₂O₃'s measured optical gap is 3.8 eV (quoted by Gillen et al., arXiv:1208.0503), while in our test HSE06 gave 5.1 with that shell frozen.", "Our PAW files hold the 4f electrons of Tb in the core, as those of a trivalent ion, so its 4f moments and levels are left out unless a method treats that shell by name."]}, "notes": ["Tb is calculated as trivalent, with its 4f electrons held in the core, so their moment and levels are left out. Its PAW file is pslibrary's, regenerated by Quantum ESPRESSO 7.5's atomic code with an added f projector that was set by agreement with VASP."], "values": {"volume_Å3_per_atom": 13.28, "density_g_per_cm3": 5.71, "formation_energy_eV_per_atom": -3.097, "band_gap_eV": 2.94, "least_direct_gap_eV": 2.94, "magnetic_order_without_4f_moments": "none"}, "structure": {"origin_choice": 2, "cell": {"a": 7.141, "c": 6.25}, "sites": [["Tb", "4a", 0, 0.75, 0.125], ["V", "4b", 0, 0.25, 0.375], ["O", "16h", 0, 0.0662, 0.2004]], "relaxed_in": "PBEsol", "starting_structure": "a measured one from the Crystallography Open Database", "before_relaxation": {"space_group": "I4_1/amd", "origin_choice": 2, "cell": {"a": 7.177, "c": 6.329}, "sites": [["Tb", "4a", 0, 0.75, 0.125], ["V", "4b", 0, 0.25, 0.375], ["O", "16h", 0, 0.065, 0.201]]}}, "measured": ["Measured at an unlisted temperature: a = 7.177 Å and c = 6.329 Å (Fuess and Kallel, Journal of Solid State Chemistry 5, 11, 1972; COD 1526059). The relaxed volume is 2.2% smaller. In the measured cell, the relaxed fractional coordinates put every atom within 0.01 Å of its measured place."], "notes_on_the_results": {"notes": ["Relaxed TbVO₄: space group I4_1/amd, 12 atoms in the primitive cell, 13.28 Å³ per atom, 5.71 g/cm³", "Neighbours: Tb has 8 O (4 at 2.31 and 4 at 2.42 Å) [distorted TbO₈ triangular dodecahedron]. V has 4 O at 1.71 Å [VO₄ tetrahedron, angles 100 to 114°]. O has 1 V at 1.71 Å and 2 Tb at 2.31 and 2.42 Å. The shortest Tb–V distance is 3.13 Å, Tb–Tb 3.90 Å and V–V 3.90 Å.", "Formation energy: −3.097 eV per atom, from hcp Tb (space group P6_3/mmc), bcc V (space group Im-3m) and O₂ molecules.", "Holding 4f in the core can leave false steps in formation energy against La and Lu, which keep it in the valence. We haven't measured them in PBEsol. A frozen 4f shell overstates the lanthanides' contraction. In our r²SCAN tests against measured cells, insulators' volumes were typically 2% too large with Pr or Nd and 1 to 2% too small with Dy to Tm, against 0.5% too large with Y, La or Lu. Tb's filled 4f level can really lie above the anions' bands, and narrow the gap greatly. Tb₂O₃'s measured optical gap is 3.8 eV (quoted by Gillen et al., arXiv:1208.0503), while in our test HSE06 gave 5.1 with that shell frozen.", "Magnetism: no moments survive from a start with parallel spins. Tb's 4f moment is left out, since its 4f electrons are held in the core.", "Band gap (PBEsol): 2.94 eV, direct, at Γ."]}, "run_times": {"this_calculation": ["Our DFT code, PBEsol single point, 2 runs (12 atoms): 4 s (256 k-points) and 6 s (4×4×4 k-mesh, spin-polarised) on 4 vCPUs (AMD EPYC).", "Our DFT code, PBEsol relaxation (12 atoms, 4×4×4 k-mesh, 6 steps): 31 s on 4 vCPUs (Intel Xeon).", "Our DFT code, PBEsol single point with band energies, 2 runs (12 atoms, 4×4×4 k-mesh): 6 s (bands at 60 k-points) and 7 s (bands at 9 k-points) on 4 vCPUs.", "Together these used 3.6 vCPU-minutes."]}}